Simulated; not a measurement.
{"series": "Core levels of the products of the adsorption of AlMe3 on metals with adsorbed O", "what_changes": "the metal, with its usual cover of O", "about": "These values are gathered from the members' own records, and the series may have further members that aren't given here. A pair of members is compared in the methods that have both. The methods disagree on it if two put it in opposite orders, each by more than any stated margin, and it's otherwise too close to tell if one is within that margin. Signs are counted likewise. A percentage is null where the mean size is within the margin. Agreement between methods doesn't show that they're right.", "quantities": [{"quantity": "Al 2p3/2 binding energy from the Fermi level, in eV", "methods_and_checks": ["Plane-wave PAW DFT in VASP 6.6.1, as the difference of total energies with and without a core hole, corrected on a surface for the hole's periodic images. Each functional takes the same structure, which r²SCAN+rVV10 in our DFT code relaxed, mostly from a learned potential's proposal. Each element's binding energies are tied to one measured line, so the functionals' agreement on their size shows little, and it's their changes between members that test them. The runs have a frozen core, and on our test molecules r²SCAN's 2p shifts of Al, Si, P and S were on average 6 to 7% larger than all-electron PySCF's, by up to 0.6 eV, and some metals' were off by as large a share or more. A small shift whose initial- and final-state parts nearly cancel can be off by a larger one. A member with unlike atoms of an element gives the sort that its note names. Unless the quantity names an element, that atom can be of another element from one member to the next, as the one that binds comes first. Outside metals each face has its own zero, its vacuum level, so a change of binding energy between faces includes that of their potentials, and spectra wouldn't show it as it stands. Members can differ in their site and coverage, and their own records have the known errors."], "members": [{"member": "Mo(110), with half a layer of O in threefold hollows (2×1)", "note": "2p3/2 of Al in C2H6Al, bonded to 2 C, and to 2 O of the surface; its sort is unchecked against measurements", "r²SCAN": 73.18, "RPBE": 73.21, "PBEsol": 73.09}, {"member": "Ru(0001), with a quarter layer of O in hcp hollows (2×2)", "note": "2p3/2 of Al in C2H6Al, bonded to 2 C, and to O and 2 Ru of the surface; its sort is unchecked against measurements", "r²SCAN": 72.85, "RPBE": 72.89, "PBEsol": 72.82}], "agreement": {"margin": 0.1, "all methods": {"on_each_member's_sign": {"agree": 2, "disagree": 0}, "on_each_pair's_order": {"agree": 1, "disagree": 0}}, "RPBE against r²SCAN": {"on_each_member's_sign": {"agree": 2, "disagree": 0}, "on_each_pair's_order": {"agree": 1, "disagree": 0}, "mean_difference": 0.035, "mean_absolute_difference_as_percent_of_the_mean_size": 0.0, "mean_absolute_difference_in_changes_between_members_as_percent_of_their_mean_size": 3.0}, "PBEsol against r²SCAN": {"on_each_member's_sign": {"agree": 2, "disagree": 0}, "on_each_pair's_order": {"agree": 1, "disagree": 0}, "mean_difference": -0.06, "mean_absolute_difference_as_percent_of_the_mean_size": 0.1, "mean_absolute_difference_in_changes_between_members_as_percent_of_their_mean_size": 18.2}}}, {"quantity": "shift from free AlMe3's Al bonded to 3 C, in eV", "methods_and_checks": ["Plane-wave PAW DFT in VASP 6.6.1, as the difference of total energies with and without a core hole, corrected on a surface for the hole's periodic images. Each functional takes the same structure, which r²SCAN+rVV10 in our DFT code relaxed, mostly from a learned potential's proposal. Each element's binding energies are tied to one measured line, so the functionals' agreement on their size shows little, and it's their changes between members that test them. The runs have a frozen core, and on our test molecules r²SCAN's 2p shifts of Al, Si, P and S were on average 6 to 7% larger than all-electron PySCF's, by up to 0.6 eV, and some metals' were off by as large a share or more. A small shift whose initial- and final-state parts nearly cancel can be off by a larger one. A member with unlike atoms of an element gives the sort that its note names. Unless the quantity names an element, that atom can be of another element from one member to the next, as the one that binds comes first. Outside metals each face has its own zero, its vacuum level, so a change of binding energy between faces includes that of their potentials, and spectra wouldn't show it as it stands. Members can differ in their site and coverage, and their own records have the known errors."], "members": [{"member": "Mo(110), with half a layer of O in threefold hollows (2×1)", "note": "2p3/2 of Al in C2H6Al, bonded to 2 C, and to 2 O of the surface; counted from free AlMe3's Al bonded to 3 C; its sort is unchecked against measurements", "r²SCAN": -1.06, "RPBE": -1.17, "PBEsol": -1.08}, {"member": "Ru(0001), with a quarter layer of O in hcp hollows (2×2)", "note": "2p3/2 of Al in C2H6Al, bonded to 2 C, and to O and 2 Ru of the surface; counted from free AlMe3's Al bonded to 3 C; its sort is unchecked against measurements", "r²SCAN": -1.28, "RPBE": -1.37, "PBEsol": -1.19}], "agreement": {"margin": 0.1, "all methods": {"on_each_member's_sign": {"agree": 2, "disagree": 0}, "on_each_pair's_order": {"agree": 1, "disagree": 0}}, "RPBE against r²SCAN": {"on_each_member's_sign": {"agree": 2, "disagree": 0}, "on_each_pair's_order": {"agree": 1, "disagree": 0}, "mean_difference": -0.1, "mean_absolute_difference_as_percent_of_the_mean_size": 8.5, "mean_absolute_difference_in_changes_between_members_as_percent_of_their_mean_size": 9.1}, "PBEsol against r²SCAN": {"on_each_member's_sign": {"agree": 2, "disagree": 0}, "on_each_pair's_order": {"agree": 1, "disagree": 0}, "mean_difference": 0.035, "mean_absolute_difference_as_percent_of_the_mean_size": 4.7, "mean_absolute_difference_in_changes_between_members_as_percent_of_their_mean_size": 50.0}}}, {"quantity": "C 1s binding energy from the Fermi level, in eV", "methods_and_checks": ["Plane-wave PAW DFT in VASP 6.6.1, as the difference of total energies with and without a core hole, corrected on a surface for the hole's periodic images. Each functional takes the same structure, which r²SCAN+rVV10 in our DFT code relaxed, mostly from a learned potential's proposal. Each element's binding energies are tied to one measured line, so the functionals' agreement on their size shows little, and it's their changes between members that test them. The runs have a frozen core, and on our test molecules r²SCAN's 2p shifts of Al, Si, P and S were on average 6 to 7% larger than all-electron PySCF's, by up to 0.6 eV, and some metals' were off by as large a share or more. A small shift whose initial- and final-state parts nearly cancel can be off by a larger one. A member with unlike atoms of an element gives the sort that its note names. Unless the quantity names an element, that atom can be of another element from one member to the next, as the one that binds comes first. Outside metals each face has its own zero, its vacuum level, so a change of binding energy between faces includes that of their potentials, and spectra wouldn't show it as it stands. Members can differ in their site and coverage, and their own records have the known errors."], "members": [{"member": "Mo(110), with half a layer of O in threefold hollows (2×1)", "note": "1s of C in CH3, bonded to 3 H, and to 3 Mo of the surface; its sort is unchecked against measurements", "r²SCAN": 283.71, "RPBE": 283.8, "PBEsol": 283.86}, {"member": "Ru(0001), with a quarter layer of O in hcp hollows (2×2)", "note": "1s of C in CH3, bonded to 3 H, and to 3 Ru of the surface; its sort is unchecked against measurements", "r²SCAN": 283.84, "RPBE": 283.93, "PBEsol": 284.0}], "agreement": {"margin": 0.1, "all methods": {"on_each_member's_sign": {"agree": 2, "disagree": 0}, "on_each_pair's_order": {"agree": 1, "disagree": 0}}, "RPBE against r²SCAN": {"on_each_member's_sign": {"agree": 2, "disagree": 0}, "on_each_pair's_order": {"agree": 1, "disagree": 0}, "mean_difference": 0.09, "mean_absolute_difference_as_percent_of_the_mean_size": 0.0, "mean_absolute_difference_in_changes_between_members_as_percent_of_their_mean_size": 0.0}, "PBEsol against r²SCAN": {"on_each_member's_sign": {"agree": 2, "disagree": 0}, "on_each_pair's_order": {"agree": 1, "disagree": 0}, "mean_difference": 0.155, "mean_absolute_difference_as_percent_of_the_mean_size": 0.1, "mean_absolute_difference_in_changes_between_members_as_percent_of_their_mean_size": 7.7}}}, {"quantity": "shift from free AlMe3's C bonded to 3 H and Al, in eV", "methods_and_checks": ["Plane-wave PAW DFT in VASP 6.6.1, as the difference of total energies with and without a core hole, corrected on a surface for the hole's periodic images. Each functional takes the same structure, which r²SCAN+rVV10 in our DFT code relaxed, mostly from a learned potential's proposal. Each element's binding energies are tied to one measured line, so the functionals' agreement on their size shows little, and it's their changes between members that test them. The runs have a frozen core, and on our test molecules r²SCAN's 2p shifts of Al, Si, P and S were on average 6 to 7% larger than all-electron PySCF's, by up to 0.6 eV, and some metals' were off by as large a share or more. A small shift whose initial- and final-state parts nearly cancel can be off by a larger one. A member with unlike atoms of an element gives the sort that its note names. Unless the quantity names an element, that atom can be of another element from one member to the next, as the one that binds comes first. Outside metals each face has its own zero, its vacuum level, so a change of binding energy between faces includes that of their potentials, and spectra wouldn't show it as it stands. Members can differ in their site and coverage, and their own records have the known errors."], "members": [{"member": "Mo(110), with half a layer of O in threefold hollows (2×1)", "note": "1s of C in CH3, bonded to 3 H, and to 3 Mo of the surface; counted from free AlMe3's C bonded to 3 H and Al; its sort is unchecked against measurements", "r²SCAN": -0.65, "RPBE": -0.74, "PBEsol": -0.52}, {"member": "Ru(0001), with a quarter layer of O in hcp hollows (2×2)", "note": "1s of C in CH3, bonded to 3 H, and to 3 Ru of the surface; counted from free AlMe3's C bonded to 3 H and Al; its sort is unchecked against measurements", "r²SCAN": -0.4, "RPBE": -0.49, "PBEsol": -0.24}], "agreement": {"margin": 0.1, "all methods": {"on_each_member's_sign": {"agree": 2, "disagree": 0}, "on_each_pair's_order": {"agree": 1, "disagree": 0}}, "RPBE against r²SCAN": {"on_each_member's_sign": {"agree": 2, "disagree": 0}, "on_each_pair's_order": {"agree": 1, "disagree": 0}, "mean_difference": -0.09, "mean_absolute_difference_as_percent_of_the_mean_size": 17.1, "mean_absolute_difference_in_changes_between_members_as_percent_of_their_mean_size": 0.0}, "PBEsol against r²SCAN": {"on_each_member's_sign": {"agree": 2, "disagree": 0}, "on_each_pair's_order": {"agree": 1, "disagree": 0}, "mean_difference": 0.145, "mean_absolute_difference_as_percent_of_the_mean_size": 27.6, "mean_absolute_difference_in_changes_between_members_as_percent_of_their_mean_size": 12.0}}}, {"quantity": "shift from the substrate's own line, of a surface atom that the species has changed, in eV", "methods_and_checks": ["Plane-wave PAW DFT in VASP 6.6.1, as the difference of total energies with and without a core hole, corrected on a surface for the hole's periodic images. Each functional takes the same structure, which r²SCAN+rVV10 in our DFT code relaxed, mostly from a learned potential's proposal. Each element's binding energies are tied to one measured line, so the functionals' agreement on their size shows little, and it's their changes between members that test them. The runs have a frozen core, and on our test molecules r²SCAN's 2p shifts of Al, Si, P and S were on average 6 to 7% larger than all-electron PySCF's, by up to 0.6 eV, and some metals' were off by as large a share or more. A small shift whose initial- and final-state parts nearly cancel can be off by a larger one. A member with unlike atoms of an element gives the sort that its note names. Unless the quantity names an element, that atom can be of another element from one member to the next, as the one that binds comes first. Outside metals each face has its own zero, its vacuum level, so a change of binding energy between faces includes that of their potentials, and spectra wouldn't show it as it stands. Members can differ in their site and coverage, and their own records have the known errors."], "members": [{"member": "Mo(110), with half a layer of O in threefold hollows (2×1)", "note": "3d5/2 of surface Mo bonded to O and 10 Mo, and to C of the species; its sort is unchecked against measurements", "r²SCAN": 0.26, "RPBE": 0.22, "PBEsol": 0.21}, {"member": "Ru(0001), with a quarter layer of O in hcp hollows (2×2)", "note": "3d5/2 of surface Ru bonded to O and 9 Ru, and to C of the species; its sort is unchecked against measurements", "r²SCAN": 0.11, "RPBE": 0.1, "PBEsol": 0.1}], "agreement": {"margin": 0.1, "all methods": {"on_each_member's_sign": {"agree": 1, "disagree": 0, "too_close_to_tell": 1}, "on_each_pair's_order": {"agree": 1, "disagree": 0}}, "RPBE against r²SCAN": {"on_each_member's_sign": {"agree": 1, "disagree": 0, "too_close_to_tell": 1}, "on_each_pair's_order": {"agree": 1, "disagree": 0}, "mean_difference": -0.025, "mean_absolute_difference_as_percent_of_the_mean_size": 13.5, "mean_absolute_difference_in_changes_between_members_as_percent_of_their_mean_size": 20.0}, "PBEsol against r²SCAN": {"on_each_member's_sign": {"agree": 1, "disagree": 0, "too_close_to_tell": 1}, "on_each_pair's_order": {"agree": 1, "disagree": 0}, "mean_difference": -0.03, "mean_absolute_difference_as_percent_of_the_mean_size": 16.2, "mean_absolute_difference_in_changes_between_members_as_percent_of_their_mean_size": 26.7}}}]}